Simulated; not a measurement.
{"fragment": "CH3NH", "formula": "CH4N", "face": "Ru(10-11)", "about": "Part of a network of reactions for the thermal atomic layer deposition of Ru on itself. The slab was cut from the crystal at rev-vdW-DF2's lattice (a = 2.711, c = 4.276 Å), and is 6.5 Å thick, with its lowest 50% of atoms held. In rev-vdW-DF2 its surface energy is 10% above that of the lowest face that was tried, (0001). In rev-vdW-DF2's tests of this slab with Cl, CO and an adatom, a finer k-mesh than the energies' moved an energy of adsorption by up to 0.02 eV (1.0%), a wider cell (where the site was the same) by 0.008 eV (0.4%), and more held layers by 0.09 eV (4.8%), where the percentages are of those energies' mean size.", "method": "Plane-wave PAW DFT. rev-vdW-DF2 made the structures and vibrations, from starts that learned potentials proposed, and r²SCAN+rVV10, optB88-vdW and RPBE are single points on those structures. optB88-vdW is close kin to rev-vdW-DF2, so their agreement shows little, and RPBE has no dispersion, so it binds large fragments too weakly. A star marks what is adsorbed. Each fragment is alone in its cell on a clean face, where a film that grows is crowded and rough. Energies are electronic, with no zero-point energy unless they say so. The slab is Ru56, with its lowest 28 atoms held, in a cell of 0.93 nm² by 22.5 Å, with a dipole correction. Its k-mesh is 2×2 shifted for structures and 3×3 for energies, which are extrapolated from a Gaussian smearing of 0.2 eV. Each energy had a search for lower electronic states. rev-vdW-DF2's also tested for a magnet, and the other methods have spin only where it found one. Free molecules and solids were relaxed in rev-vdW-DF2 too, in cells and meshes of their own, and each method has one cutoff for them and the slab. Atoms count as bonded within 1.22 times the sum of their covalent radii plus 0.1 Å, and hollows of different stacking aren't told apart. Wavenumbers are with the slab held still, so by the reduced mass the stretch of a bond to one of its atoms is too low, by up to about half where that atom is much the lighter.", "search": "The learned potential PET-MAD relaxed 40 starts, which were made by docking it at random sites. It then tried 16 changes to the lowest. Another learned potential relaxed 96 more starts. DFT relaxed 3 of the proposed structures.", "known_errors": ["Against 9 binding energies of H, O and small molecules on Ru, Rh and Ir, derived from measurements, the mean absolute error was 0.33 eV (29% of the mean size) in rev-vdW-DF2, 0.49 (43%) in r²SCAN+rVV10, 0.33 (29%) in optB88-vdW and 0.29 (25%) in RPBE. In rev-vdW-DF2, all of them were too strong. RPBE's error is mostly that of NH₃ and two alkanes, which it binds too weakly or not at all. In rev-vdW-DF2, 7 differences between them of over 0.2 eV (0.61 on average) were 25% off, and 100% had the right sign. So rev-vdW-DF2 missed our pass mark (0.2 eV and 25%, with differences under 50% off and 85% right in sign). Trends between faces are barely tested. No measured case had a halogen, a precursor or a large ligand, or was on Mo or a compound.", "A random 75 early fragments were searched again, about three times as hard and from another seed. In rev-vdW-DF2 that found a state over 0.1 eV lower (3% of a mean formation energy) in 6 of them, by at most 0.8 eV. The larger ones among them had had about 50 to 65 starts on PET-MAD, where later ones have 112."], "first_starts_that_became_something_else_on_PET-MAD": {"CHNH* + 2 H*": 1}, "formation_energy_eV": {"reaction": "CH4(g) + NH3(g) → CH3NH* + 1.5 H2(g)", "rev-vdW-DF2": -0.17, "r²SCAN+rVV10": -0.16, "optB88-vdW": -0.2, "RPBE": 0.7, "range": "0.90 eV, 293% of their mean size (0.04 eV without RPBE)", "signs": "differ, but only by RPBE's"}, "in_rev-vdW-DF2": {"bonded": "N to 2 Ru", "bonds_to_the_slab_Å": {"N5–Ru(s)": [2.08, 2.09]}, "own_bonds_Å": {"C1–H2": 1.1, "C1–H3": 1.1, "C1–H4": 1.1, "C1–N5": 1.47, "N5–H6": 1.03}, "bader_charge_e": -0.29, "bader_charges_e": {"C1": 0.31, "H2": 0.02, "H3": 0.01, "H4": 0.02, "N5": -1.0, "H6": 0.36}, "work_function_eV": {"clean": 5.2, "with_it": 4.59}, "d_band_centre_of_the_bonded_atoms_when_clean_eV": -1.38, "largest_move_of_a_slab_atom_Å": 0.13, "wavenumbers_cm-1": "86 136 197 266 362 440 749 1011 1020 1077 1293 1378 1413 1423 2888 2955 2973 3341", "poses_and_their_eV_above_it_on_the_structures_mesh": [["N to 2 Ru", 0.0], ["N to 2 Ru", 0.02], ["N to 2 Ru", 0.05]], "structure_Å": "C1 0.00 0.00 2.63; H2 -0.84 0.11 3.34; H3 -0.03 -1.01 2.20; H4 0.95 0.12 3.17; N5 -0.10 1.00 1.55; H6 -0.04 1.94 1.96; Ru(s) 1.01 0.94 -0.21; Ru(s) -1.62 0.95 0.12"}, "run_times": ["a search for a fragment's poses with the learned potential PET-MAD (62 atoms): 133 s on 16 vCPUs (AMD EPYC).", "relaxations with a learned potential, and not DFT (62 atoms): 14 s on one shared H100.", "rev-vdW-DF2 relaxation of a slab, 4 runs (56 to 62 atoms): 27 to 124 s each on 16 vCPUs (AMD EPYC, Intel Xeon).", "rev-vdW-DF2 single point on a slab, with a search for lower electronic states, 3 runs (56 to 62 atoms): 19 to 449 s each on 16 vCPUs (AMD EPYC, Intel Xeon).", "r²SCAN+rVV10 single point on a slab, with a search for lower electronic states, 2 runs (56 to 62 atoms): 134 to 172 s each on 16 vCPUs (AMD EPYC).", "optB88-vdW single point on a slab, with a search for lower electronic states, 2 runs (56 to 62 atoms): 45 to 47 s each on 16 vCPUs (AMD EPYC).", "RPBE single point on a slab, with a search for lower electronic states, 2 runs (56 to 62 atoms): 37 to 65 s each on 16 vCPUs (AMD EPYC, Intel Xeon).", "rev-vdW-DF2 force constants of an adsorbate by finite differences in the DFT code (62 atoms): 465 s on 16 vCPUs (AMD EPYC)."]}